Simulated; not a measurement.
{"formula": "CsMg4Sb3", "space_group": "P4/mmm", "property": "relaxed structure and formation energy", "method": {"name": "r²SCAN+rVV10", "program": "dft"}, "notes": ["A learned potential took the relaxation's first steps, and DFT finished it. No distortion of lower symmetry was looked for, except any that an order of spins or orbitals brings, so the crystal may be unstable against one.", "The values with spin–orbit coupling rest on a further run, with no atom moved. All the others leave it out.", "The hull is built from a list of measured and predicted phases of these elements, in the same method. Most of those were relaxed by a learned potential and then loosely by DFT, which in a few left the potential's cell as it was.", "A label such as Sb1 counts that element's sites, in the structure's order.", "The formation energy is relative to bcc Cs, hcp Mg and rhombohedral Sb.", "Our list of phases has no other structure of this formula, so none was compared.", "The gap in r²SCAN+rVV10 is typically 20 to 30% too narrow, by our tests.", "With spin–orbit coupling a gap in r²SCAN+rVV10 is usually too narrow, so it needn't be nearer the real one than the gap without."], "values": {"formation_energy_eV_per_atom": -0.634, "energy_above_hull_meV_per_atom": 0, "cohesive_energy_eV_per_atom": 2.69, "band_gap_eV": 1.21, "gap_is_direct": false, "least_direct_gap_eV": 1.38, "density_g_per_cm3": 3.9, "volume_Å3_per_atom": 31.66, "magnetic_order": "none", "formation_energy_with_spin_orbit_eV_per_atom": -0.633, "band_gap_with_spin_orbit_eV": 1.05, "least_direct_gap_with_spin_orbit_eV": 1.21, "dimensions_of_bonding": 3, "is_polar": false, "nearest_neighbours_Å": {"Mg–Sb": 2.81, "Cs–Sb": 4.08}, "neighbours": {"Cs": "8 Sb at 4.08 Å, 8 Mg at 4.54 Å and 4 Cs at 4.71 Å", "Mg": "4 Sb (2 at 2.81 and 2 at 2.98 Å) and 5 Mg (4 at 3.33 and 1 at 3.64 Å)", "Sb1": "8 Mg at 2.98 Å [cube]", "Sb2": "4 Mg at 2.81 Å and 4 Cs at 4.08 Å"}, "lowest_mixture_of_other_formulas": [{"formula": "Cs2Mg5Sb4", "space_group": "Cmcm", "share_of_atoms": 0.688, "formation_energy_eV_per_atom": -0.683, "structure_is_by_analogy": true}, {"formula": "Mg3Sb2", "space_group": "Ia-3", "share_of_atoms": 0.312, "formation_energy_eV_per_atom": -0.492, "structure_is_from": "the Materials Project"}], "energy_above_that_mixture_meV_per_atom": -10}, "structure": {"cell": {"a": 4.715, "c": 11.394}, "sites": [["Cs", "1a", 0, 0, 0], ["Mg", "4i", 0, 0.5, 0.3404], ["Sb", "1b", 0, 0, 0.5], ["Sb", "2h", 0.5, 0.5, 0.206]], "relaxed_in": "r²SCAN+rVV10", "before_relaxation": {"source": "a calculated one, made by putting other elements into a structure from the Materials Project or the Crystallography Open Database and relaxing it with the learned potential PET-OMat", "space_group": "P4/mmm", "cell": {"a": 4.787, "c": 11.485}, "sites": [["Cs", "1a", 0, 0, 0], ["Mg", "4i", 0, 0.5, 0.3417], ["Sb", "1b", 0, 0, 0.5], ["Sb", "2h", 0.5, 0.5, 0.2077]]}}, "notes_on_the_results": {"notes": ["The Mg₃Sb₂ in the mixture lies 7 meV per atom below its usual form, which is in space group P-3m1 (COD 1539534).", "The relaxed crystal is itself among the listed phases, one from OQMD.", "No moments survive from a start with parallel spins.", "The band gap is indirect, from a point near k = (0.09, 0.07, 0) to M. The least direct gap lies at Γ. Here k is in the reciprocal axes of the conventional cell."], "on_the_method": {"known_error": "On compounds with a large volume per atom in our tests, it missed measured formation enthalpies by 0.06 eV per atom and volumes by 1.7% on average. Its competing phases and elements may have used any of our builds. Put on one zero, their energies agreed within 0.13 meV per atom in nine of ten, but about one magnetic run in fifty ended in another state."}}, "run_times": {"relaxation_and_ground_state": ["r²SCAN+rVV10 single point, 3 runs (8 atoms): from 8 s (32 k-points) to 19 s (144 k-points) on 4 vCPUs (Intel Xeon), summing to 37 s.", "r²SCAN+rVV10 relaxation (8 atoms, 32 k-points, 5 steps): 13 s on 4 vCPUs (Intel Xeon).", "r²SCAN+rVV10 single point with band energies, 4 runs (8 atoms, 32 k-points): from 10 s to 17 s (both of those: bands at 13 k-points) on 4 vCPUs (Intel Xeon), summing to 59 s.", "r²SCAN+rVV10+SOC single point with band energies, 2 runs (8 atoms, 32 k-points): 5 s (bands at 10 k-points) and 9 s (with a search for the band edges over many further k-points) on 16 vCPUs.", "Together these used 11 vCPU-minutes."]}}